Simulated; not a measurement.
{"material": "amorphous SiO₂/largely crystalline HfO₂ with an oxide layer of 75% Ti and 25% Ce", "family": "dipole layers between amorphous silica and largely crystalline hafnia", "design": {"dopant": "Ti", "codopant": "Ce", "share": 25}, "added_cations_1e14_per_cm2": {"Ce": 1.81, "Ti": 5.44}, "method": "Learned potentials made this structure. NEP89 quenched the two films, and PET-MAD relaxed them, and then, with every mass set to 25 u, melted the middle of the stack at 5000 K, held it at 3200 K for 4.5 ps, cooled it to 1400 K in 9 ps and then to 100 K, and relaxed it. r²SCAN at 500 eV (PAW, Γ point, dipole correction) then relaxed it for up to 12 steps, towards 0.12 eV/Å. Atoms tagged 0 stayed where the potentials put them, and those tagged 2 moved as one body. The undoped stacks' and crystalline oxides' values were calculated beforehand in the DFT code, with the same PAW files. A threshold shift is the vacuum step of a blank, which is the same stack with a layer of HfO₂, less this stack's.", "check_against_measurements": "This method missed its check: for six elements, differences between mean shifts were 0.32 V off, where 0.25 was allowed and predicting no change gives 0.44. That supports a large change's direction, and not its size. The other quantities are unchecked. No measured shift was compared for Ce. Measured with Ti alone, in other stacks: about +0.25 V for 1 nm of its oxide (Maeng et al., Applied Physics Letters 96, 082905, 2010).", "limits": "There is no silicon channel, gate metal or fixed charge, and the layer was put at the interface by hand. The potentials have no explicit long-range electrostatics. PET-MAD's energies favour large dipoles more than r²SCAN's do, so it probably exaggerates differences between layers. The slab's free faces can set its gap. The melt's height is fixed by an assumed volume for each oxide, which the added thickness mostly repeats.", "note": "This is one small glass. Its step scatters from glass to glass by 0.6 to 1.2 V, depending on the layer, so only the mean of many is a prediction. A state's shares are as the DFT code divides it among the atoms, and another division would give other shares.", "zero_of_the_shifts": "The blank only adds HfO₂ to HfO₂, which should shift nothing, yet its vacuum step lies 0.26 ± 0.05 V from that of the stack with no layer, for an unknown cause. So the zero of these shifts is unsure by about that much, and those from the blank were mostly more negative than the measured ones.", "threshold_shift_of_all_cells_V": {"mean": -0.278, "standard_error": 0.061, "cells": 122, "mean_from_the_stack_with_no_layer": -0.015}, "r2SCAN": {"vacuum_step_hafnia_less_silica_eV": -2.269, "slab_gap_eV": 1.489, "highest_filled_state_shares": {"Si": 0.03, "O": 0.95, "Hf": 0.0, "Ti": 0.0, "Ce": 0.02}, "lowest_empty_state_shares": {"Si": 0.0, "O": 0.05, "Hf": 0.0, "Ti": 0.0, "Ce": 0.94}, "threshold_shift_V": 0.668, "largest_force_left_eV_per_angstrom": 0.116, "dopants": {"Ce": {"effective_coordination_number": 5.09, "oxygen_bond_angstrom": 2.227, "share_of_its_oxygens_on_Si": 0.64, "share_of_its_oxygens_on_Hf": 0.45}, "Ti": {"effective_coordination_number": 4.22, "oxygen_bond_angstrom": 1.876, "share_of_its_oxygens_on_Si": 0.39, "share_of_its_oxygens_on_Hf": 0.52}}, "Si_O_Si_bridges": 40, "oxygens_on_one_Si": 17, "O_O_bonds": 0}, "structure_from_the_learned_potentials": {"cell_angstrom": [10.5, 10.5, 29.0], "elements": "Si Si Si Si O Si O O O O O O O O Si O Si O O O O Si Si O Si O Si Si O Si O Si O O Si O O Si Si O Si O O O Si O Si O O O O O O O O Si O O O Si O O O O O O Si O O O Si O O O O Hf Hf Hf O O Hf O Hf O Hf O O Hf O O Hf Hf O O Hf Hf O O Hf Hf O O O O Hf O O Hf O Hf O O Hf O O O O O O O Hf O O O O Hf Hf O O O O O Hf Hf O O O O O O O O Hf Hf O O O O Ti Ti O O O O Ce O Ti O O O Ti O Ti Ti O Ce O O", "tags": "101101010100101010011001100100000010100100011100110111110010110101011110122222222111122111122121111111221112212121212212111211212211122212122222111111111111111111111111", "positions_angstrom": [[2.379, 5.968, 16.012], [0.029, 0.477, 6.319], [4.104, 3.826, 14.68], [1.371, 0.921, 9.932], [0.359, 4.674, 5.68], [9.05, 1.631, 10.511], [9.82, 3.483, 7.702], [6.46, 7.828, 13.982], [0.684, 6.24, 7.89], [2.75, 4.832, 14.783], [0.181, 1.954, 5.668], [3.672, 9.9, 7.971], [10.029, 7.41, 10.289], [10.15, 7.222, 5.691], [4.545, 3.915, 9.622], [7.643, 7.976, 5.769], [10.32, 6.151, 9.275], [6.54, 6.491, 7.567], [8.519, 3.264, 5.399], [4.927, 10.389, 10.349], [0.968, 8.541, 12.135], [5.299, 6.483, 8.579], [2.772, 0.63, 7.37], [4.025, 2.847, 13.402], [7.811, 8.698, 13.712], [7.267, 3.893, 7.621], [9.726, 9.904, 8.84], [1.983, 5.019, 11.162], [4.418, 3.445, 8.07], [9.18, 8.419, 6.196], [9.658, 9.838, 5.52], [4.358, 3.107, 6.5], [4.987, 6.878, 5.488], [2.139, 1.494, 8.598], [8.141, 1.226, 13.566], [1.559, 10.446, 6.528], [3.422, 8.794, 12.97], [0.732, 6.16, 6.26], [6.57, 6.749, 5.979], [5.201, 7.996, 9.173], [3.713, 6.039, 6.151], [9.44, 8.628, 7.815], [3.912, 6.239, 7.755], [5.219, 2.756, 10.514], [4.208, 9.265, 9.428], [1.427, 4.19, 12.449], [8.556, 4.02, 8.576], [9.779, 0.637, 7.764], [2.975, 8.652, 10.315], [10.328, 6.338, 12.86], [2.232, 6.563, 5.758], [0.142, 1.876, 10.346], [5.416, 5.304, 9.673], [8.725, 8.343, 12.392], [8.372, 2.962, 9.82], [10.114, 7.66, 11.917], [7.074, 5.351, 5.328], [8.817, 5.601, 8.899], [8.707, 1.54, 12.083], [9.993, 3.36, 6.091], [0.697, 5.155, 10.187], [2.428, 0.927, 11.158], [3.708, 4.437, 5.803], [0.701, 9.949, 9.546], [3.584, 1.677, 6.411], [7.087, 2.429, 13.876], [7.146, 3.866, 5.997], [3.11, 4.209, 10.339], [2.556, 6.475, 11.67], [8.689, 0.112, 9.907], [2.513, 8.116, 11.766], [5.812, 2.971, 5.766], [9.721, 2.882, 17.957], [0.718, 6.59, 23.619], [7.721, 6.59, 23.612], [4.221, 10.471, 22.141], [5.97, 2.636, 23.242], [7.72, 10.473, 22.143], [5.97, 4.106, 21.849], [9.472, 6.635, 21.656], [9.469, 2.635, 23.248], [2.599, 7.411, 15.268], [4.335, 9.519, 18.147], [7.817, 2.69, 19.671], [9.552, 7.03, 16.155], [5.971, 6.634, 21.656], [9.471, 4.106, 21.858], [4.349, 4.163, 18.114], [9.267, 4.152, 13.992], [4.164, 5.476, 19.76], [7.647, 9.469, 18.489], [7.721, 5.221, 22.139], [7.716, 3.783, 23.669], [0.71, 5.554, 20.01], [0.721, 5.223, 22.144], [7.759, 4.075, 18.205], [4.229, 2.774, 19.774], [7.64, 8.001, 19.921], [0.695, 4.264, 18.463], [2.522, 1.66, 19.552], [2.416, 3.293, 18.074], [9.463, 5.506, 17.946], [2.467, 1.386, 21.659], [2.469, 9.359, 21.858], [9.598, 1.506, 19.576], [0.773, 0.266, 19.905], [3.3, 0.84, 17.753], [0.718, 10.473, 22.144], [5.972, 1.383, 21.659], [5.941, 6.796, 19.504], [2.466, 6.637, 21.661], [8.022, 3.253, 16.29], [4.22, 5.222, 22.14], [0.75, 2.812, 19.91], [4.222, 6.588, 23.614], [4.215, 0.205, 19.998], [9.469, 9.358, 21.853], [4.221, 3.781, 23.667], [2.662, 0.346, 15.015], [5.971, 9.355, 21.852], [5.952, 1.638, 19.557], [7.763, 0.217, 20.073], [7.735, 5.421, 19.97], [0.72, 1.341, 23.619], [7.387, 10.273, 13.554], [9.342, 6.839, 19.572], [2.47, 2.635, 23.244], [9.228, 0.197, 17.946], [7.719, 9.032, 23.669], [0.717, 9.033, 23.67], [0.503, 8.056, 19.509], [1.82, 5.975, 17.703], [2.345, 7.126, 19.432], [2.469, 7.886, 23.246], [4.221, 9.03, 23.668], [0.72, 3.783, 23.672], [2.382, 8.836, 18.19], [7.72, 1.34, 23.618], [4.244, 7.989, 19.58], [4.219, 1.339, 23.613], [2.47, 4.108, 21.855], [9.47, 1.386, 21.662], [5.97, 7.884, 23.242], [9.469, 7.884, 23.242], [5.579, 4.636, 14.754], [0.895, 2.744, 15.739], [4.497, 9.046, 16.023], [5.981, 3.022, 18.024], [2.479, 1.628, 16.259], [7.565, 3.999, 14.773], [8.746, 8.414, 15.007], [6.104, 8.15, 17.85], [9.058, 8.066, 17.858], [3.959, 5.766, 16.717], [4.366, 1.366, 11.82], [7.836, 5.909, 15.649], [0.394, 4.882, 13.787], [6.072, 0.218, 18.099], [3.935, 2.952, 16.07], [0.509, 8.527, 16.424], [10.015, 1.762, 16.309], [6.184, 5.494, 17.927], [3.172, 9.055, 14.804], [0.511, 9.374, 17.921], [0.901, 0.692, 17.071], [5.819, 6.825, 15.782], [0.641, 5.798, 15.533], [9.261, 1.15, 14.765]]}, "structure_after_r2SCAN": {"cell_angstrom": [10.5, 10.5, 29.0], "elements": "Si Si Si Si O Si O O O O O O O O Si O Si O O O O Si Si O Si O Si Si O Si O Si O O Si O O Si Si O Si O O O Si O Si O O O O O O O O Si O O O Si O O O O O O Si O O O Si O O O O Hf Hf Hf O O Hf O Hf O Hf O O Hf O O Hf Hf O O Hf Hf O O Hf Hf O O O O Hf O O Hf O Hf O O Hf O O O O O O O Hf O O O O Hf Hf O O O O O Hf Hf O O O O O O O O Hf Hf O O O O Ti Ti O O O O Ce O Ti O O O Ti O Ti Ti O Ce O O", "tags": "101101010100101010011001100100000010100100011100110111110010110101011110122222222111122111122121111111221112212121212212111211212211122212122222111111111111111111111111", "positions_angstrom": [[2.348, 5.927, 15.684], [0.029, 0.477, 6.319], [4.067, 3.834, 14.357], [1.383, 0.904, 9.933], [0.359, 4.674, 5.68], [9.045, 1.614, 10.442], [9.82, 3.483, 7.702], [6.326, 7.705, 13.49], [0.684, 6.24, 7.89], [2.729, 4.812, 14.492], [0.181, 1.954, 5.668], [3.672, 9.9, 7.971], [10.061, 7.399, 10.268], [10.15, 7.222, 5.691], [4.57, 3.894, 9.611], [7.643, 7.976, 5.769], [10.313, 6.139, 9.248], [6.54, 6.491, 7.567], [8.519, 3.264, 5.399], [4.95, 10.309, 10.308], [0.999, 8.484, 12.124], [5.299, 6.483, 8.579], [2.772, 0.63, 7.37], [3.915, 2.883, 13.096], [7.625, 8.685, 13.476], [7.267, 3.893, 7.621], [9.726, 9.904, 8.84], [1.962, 4.949, 11.048], [4.418, 3.445, 8.07], [9.18, 8.419, 6.196], [9.658, 9.838, 5.52], [4.358, 3.107, 6.5], [4.987, 6.878, 5.488], [2.139, 1.494, 8.598], [7.937, 1.149, 13.368], [1.559, 10.446, 6.528], [3.492, 8.702, 12.755], [0.732, 6.16, 6.26], [6.57, 6.749, 5.979], [5.228, 7.983, 9.176], [3.713, 6.039, 6.151], [9.44, 8.628, 7.815], [3.912, 6.239, 7.755], [5.241, 2.722, 10.48], [4.205, 9.222, 9.377], [1.365, 4.11, 12.31], [8.556, 4.02, 8.576], [9.779, 0.637, 7.764], [2.928, 8.581, 10.176], [10.196, 6.34, 12.843], [2.232, 6.563, 5.758], [0.144, 1.854, 10.348], [5.416, 5.3, 9.677], [8.77, 8.438, 12.336], [8.37, 2.961, 9.808], [10.112, 7.659, 11.88], [7.074, 5.351, 5.328], [8.817, 5.601, 8.899], [8.642, 1.486, 11.984], [9.993, 3.36, 6.091], [0.653, 5.092, 10.124], [2.461, 0.845, 11.125], [3.708, 4.437, 5.803], [0.69, 9.94, 9.555], [3.584, 1.677, 6.411], [6.861, 2.338, 13.615], [7.146, 3.866, 5.997], [3.102, 4.161, 10.26], [2.515, 6.404, 11.567], [8.66, 0.095, 9.868], [2.499, 8.035, 11.618], [5.812, 2.971, 5.766], [9.657, 2.771, 17.539], [0.678, 6.454, 23.165], [7.682, 6.453, 23.158], [4.181, 10.334, 21.688], [5.93, 2.499, 22.788], [7.681, 10.336, 21.689], [5.931, 3.97, 21.395], [9.433, 6.498, 21.202], [9.43, 2.499, 22.795], [2.457, 7.366, 14.939], [4.294, 9.42, 17.71], [7.774, 2.556, 19.252], [9.463, 6.953, 15.754], [5.932, 6.497, 21.202], [9.432, 3.97, 21.404], [4.314, 4.058, 17.691], [9.158, 3.973, 13.592], [4.122, 5.377, 19.348], [7.619, 9.354, 18.012], [7.681, 5.084, 21.685], [7.677, 3.647, 23.215], [0.656, 5.42, 19.57], [0.681, 5.086, 21.691], [7.703, 3.966, 17.806], [4.176, 2.664, 19.331], [7.598, 7.885, 19.458], [0.642, 4.151, 18.014], [2.473, 1.547, 19.102], [2.36, 3.18, 17.634], [9.413, 5.413, 17.499], [2.428, 1.25, 21.205], [2.43, 9.222, 21.404], [9.551, 1.383, 19.143], [0.736, 0.135, 19.451], [3.289, 0.75, 17.313], [0.679, 10.337, 21.691], [5.933, 1.247, 21.205], [5.9, 6.69, 19.059], [2.427, 6.501, 21.207], [7.943, 3.216, 15.899], [4.181, 5.085, 21.686], [0.697, 2.693, 19.461], [4.182, 6.451, 23.161], [4.172, 0.091, 19.549], [9.43, 9.221, 21.399], [4.182, 3.644, 23.213], [2.671, 0.364, 14.59], [5.932, 9.219, 21.398], [5.903, 1.514, 19.112], [7.732, 0.076, 19.61], [7.709, 5.301, 19.535], [0.68, 1.204, 23.166], [7.119, 10.232, 13.3], [9.315, 6.719, 19.142], [2.431, 2.498, 22.791], [9.216, 0.095, 17.502], [7.679, 8.895, 23.216], [0.678, 8.896, 23.216], [0.49, 7.936, 19.08], [1.806, 5.87, 17.341], [2.334, 7.015, 19.026], [2.43, 7.749, 22.792], [4.181, 8.894, 23.215], [0.681, 3.647, 23.218], [2.341, 8.718, 17.714], [7.681, 1.204, 23.164], [4.211, 7.894, 19.147], [4.18, 1.202, 23.16], [2.431, 3.971, 21.402], [9.43, 1.25, 21.208], [5.931, 7.747, 22.788], [9.43, 7.748, 22.788], [5.52, 4.647, 14.397], [0.82, 2.66, 15.323], [4.45, 8.955, 15.611], [5.941, 2.913, 17.62], [2.443, 1.599, 15.852], [7.477, 3.953, 14.392], [8.281, 8.413, 14.952], [6.061, 8.04, 17.409], [9.075, 7.958, 17.468], [3.945, 5.796, 16.373], [4.454, 1.259, 11.769], [7.812, 5.812, 15.192], [0.273, 4.745, 13.578], [6.037, 0.104, 17.654], [3.944, 2.936, 15.732], [0.391, 8.508, 15.922], [9.977, 1.632, 15.963], [6.152, 5.38, 17.503], [3.045, 9.009, 14.496], [0.486, 9.252, 17.498], [0.907, 0.617, 16.674], [5.798, 6.799, 15.361], [0.574, 5.659, 15.273], [9.054, 0.993, 14.547]]}, "run_times": ["melt and quench of 2 cells with the learned potential PET-MAD, 64 runs (168 atoms): 2,931 to 5,860 s each on 4 vCPUs (AMD EPYC).", "r²SCAN relaxation, 128 runs (168 atoms): 215 to 11,271 s each on 16 vCPUs (AMD EPYC, Intel Xeon).", "HSE06 single point, 4 runs (168 atoms): 455 to 694 s each on 16 vCPUs (AMD EPYC)."]}